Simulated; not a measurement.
{"formula": "DyTaO4", "space_group": "C2/c", "property": "infrared spectrum", "method": {"name": "r²SCAN, from the harmonic vibrations at Γ and the Born charges", "program": "our DFT code", "known_error": "In our tests of r²SCAN on 200 measured infrared and Raman lines of 41 crystals, half of the frequencies were within 1.6% and nine in ten within 7%, soft ones worst, but no intensity was compared with a measurement; none of those tests used our PAW files with 4f in the core."}, "notes": ["By symmetry, the optical modes are 8Ag + 10Bg, seen in Raman spectra alone; and 7Au + 8Bu, seen in infrared spectra alone.", "Only a few kinds of bond are examined in naming a mode's motion, so it may also stretch others.", "The lines are at their harmonic, transverse frequencies. Stability away from Γ wasn't calculated. Intensities are areas, averaged over directions and for a mole of the formula as it's written. A relative one has the largest as 100, and is null where symmetry forbids the line. Brackets give the direction of the field that is absorbed. Only the main shares of the kinetic energy are given.", "The values leave out spin–orbit coupling.", "The remaining notes are on the crystal's structure and ground state.", "Dy is calculated as trivalent, with its 4f electrons held in the core, so their moment and levels are left out. Its PAW file is pslibrary's, regenerated with an added f projector that was set by agreement with VASP.", "The gap in r²SCAN is usually too narrow, but the 4f levels that are left out, above all Pr's and Tb's, can really lie inside a wide gap, and make the real one narrower still.", "The ground state's values with spin–orbit coupling are our DFT code's without it, plus the changes that VASP finds in r²SCAN, since our DFT code can't add it with our PAW files that hold 4f electrons in the core."], "caution": "Some of these results are doubtful; see the notes after them.", "values": {"infrared_active_lines": 15, "strongest_line_cm-1": 550, "its_intensity_km_per_mol": 1278, "total_intensity_km_per_mol": 5820, "highest_polar_longitudinal_frequency_cm-1": 834, "lines": [{"frequency_cm-1": 108, "symmetry": "Ag", "relative_intensity": null, "raman_active": true, "kinetic_energy": "Ta 55%, Dy 35%"}, {"frequency_cm-1": 109, "symmetry": "Bg", "relative_intensity": null, "raman_active": true, "kinetic_energy": "Dy 59%, Ta 38%"}, {"frequency_cm-1": 128, "symmetry": "Bg", "relative_intensity": null, "raman_active": true, "kinetic_energy": "Dy 79%, Ta 20%"}, {"frequency_cm-1": 136, "symmetry": "Au (∥ b)", "relative_intensity": 1, "raman_active": false, "kinetic_energy": "Dy 54%, Ta 42%"}, {"frequency_cm-1": 160, "symmetry": "Bu (⊥ b)", "relative_intensity": 15, "raman_active": false, "kinetic_energy": "O 41%, Ta 39%, Dy 20%"}, {"frequency_cm-1": 168, "symmetry": "Bu (⊥ b)", "relative_intensity": 43, "raman_active": false, "kinetic_energy": "O 50%, Dy 33%, Ta 17%"}, {"frequency_cm-1": 170, "symmetry": "Bg", "relative_intensity": null, "raman_active": true, "kinetic_energy": "Ta 50%, Dy 43%"}, {"frequency_cm-1": 174, "symmetry": "Bu (⊥ b)", "relative_intensity": 21, "raman_active": false, "kinetic_energy": "O 52%, Dy 38%"}, {"frequency_cm-1": 180, "symmetry": "Ag", "relative_intensity": null, "raman_active": true, "kinetic_energy": "Dy 63%, Ta 27%"}, {"frequency_cm-1": 191, "symmetry": "Bu (⊥ b)", "relative_intensity": 7, "raman_active": false, "kinetic_energy": "O 55%, Dy 25%, Ta 20%"}, {"frequency_cm-1": 192, "symmetry": "Bg", "relative_intensity": null, "raman_active": true, "kinetic_energy": "Ta 70%, Dy 16%", "motion": "shifts TaO₄ groups"}, {"frequency_cm-1": 239, "symmetry": "Ag", "relative_intensity": null, "raman_active": true, "kinetic_energy": "O 99%", "motion": "turns TaO₄ groups"}, {"frequency_cm-1": 258, "symmetry": "Au (∥ b)", "relative_intensity": 37, "raman_active": false, "kinetic_energy": "O 92%", "motion": "bends TaO₄ groups"}, {"frequency_cm-1": 291, "symmetry": "Au (∥ b)", "relative_intensity": 7, "raman_active": false, "kinetic_energy": "O 99%", "motion": "turns TaO₄ groups"}, {"frequency_cm-1": 328, "symmetry": "Ag", "relative_intensity": null, "raman_active": true, "kinetic_energy": "O 91%", "motion": "bends TaO₄ groups"}, {"frequency_cm-1": 331, "symmetry": "Bg", "relative_intensity": null, "raman_active": true, "kinetic_energy": "O 95%", "motion": "turns TaO₄ groups"}, {"frequency_cm-1": 345, "symmetry": "Bu (⊥ b)", "relative_intensity": 29, "raman_active": false, "kinetic_energy": "O 96%", "motion": "turns TaO₄ groups"}, {"frequency_cm-1": 346, "symmetry": "Ag", "relative_intensity": null, "raman_active": true, "kinetic_energy": "O 99%", "motion": "bends TaO₄ groups"}, {"frequency_cm-1": 375, "symmetry": "Bg", "relative_intensity": null, "raman_active": true, "kinetic_energy": "O 91%", "motion": "turns TaO₄ groups"}, {"frequency_cm-1": 396, "symmetry": "Bu (⊥ b)", "relative_intensity": 19, "raman_active": false, "kinetic_energy": "O 97%", "motion": "turns TaO₄ groups"}, {"frequency_cm-1": 425, "symmetry": "Bg", "relative_intensity": null, "raman_active": true, "kinetic_energy": "O 99%", "motion": "bends TaO₄ groups"}, {"frequency_cm-1": 440, "symmetry": "Au (∥ b)", "relative_intensity": 35, "raman_active": false, "kinetic_energy": "O 94%", "motion": "bends TaO₄ groups"}, {"frequency_cm-1": 450, "symmetry": "Bg", "relative_intensity": null, "raman_active": true, "kinetic_energy": "O 99%", "motion": "bends TaO₄ groups"}, {"frequency_cm-1": 485, "symmetry": "Ag", "relative_intensity": null, "raman_active": true, "kinetic_energy": "O 99%", "motion": "bends TaO₄ groups"}, {"frequency_cm-1": 549, "symmetry": "Au (∥ b)", "relative_intensity": 4, "raman_active": false, "kinetic_energy": "O 99%", "motion": "bends TaO₄ groups"}, {"frequency_cm-1": 550, "symmetry": "Bu (⊥ b)", "relative_intensity": 100, "raman_active": false, "kinetic_energy": "O 86%", "motion": "stretches Ta–O antisymmetrically"}, {"frequency_cm-1": 643, "symmetry": "Au (∥ b)", "relative_intensity": 44, "raman_active": false, "kinetic_energy": "O 96%", "motion": "stretches Ta–O antisymmetrically"}, {"frequency_cm-1": 662, "symmetry": "Bu (⊥ b)", "relative_intensity": 87, "raman_active": false, "kinetic_energy": "O 92%", "motion": "stretches Ta–O antisymmetrically"}, {"frequency_cm-1": 666, "symmetry": "Bg", "relative_intensity": null, "raman_active": true, "kinetic_energy": "O 96%", "motion": "stretches Ta–O antisymmetrically"}, {"frequency_cm-1": 671, "symmetry": "Ag", "relative_intensity": null, "raman_active": true, "kinetic_energy": "O 94%", "motion": "stretches Ta–O antisymmetrically"}, {"frequency_cm-1": 707, "symmetry": "Bg", "relative_intensity": null, "raman_active": true, "kinetic_energy": "O 94%", "motion": "stretches Ta–O antisymmetrically"}, {"frequency_cm-1": 803, "symmetry": "Au (∥ b)", "relative_intensity": 9, "raman_active": false, "kinetic_energy": "O 100%", "motion": "stretches Ta–O symmetrically"}, {"frequency_cm-1": 822, "symmetry": "Ag", "relative_intensity": null, "raman_active": true, "kinetic_energy": "O 98%", "motion": "stretches Ta–O"}]}, "structure": {"cell": {"a": 6.985, "b": 10.946, "c": 5.058, "beta": 130.72}, "sites": [["Dy", "4e", 0, 0.1312, 0.25], ["Ta", "4e", 0, 0.6022, 0.25], ["O", "8f", 0.1576, 0.2899, 0.6603], ["O", "8f", 0.2432, 0.4686, 0.2117]], "relaxed_in": "r²SCAN", "starting_structure": "a calculated one from the Materials Project"}, "ground_state": {"method": "r²SCAN", "program": "our DFT code", "energy_above_hull_meV_per_atom": 0, "magnetic_order_without_4f_moments": "none"}, "notes_on_the_results": {"notes": ["The second strongest line, at 662 cm⁻¹, is 87% as strong as the strongest, so a small error could make them change places.", "The Born charges, as means over directions and each element's atoms, are 4.20 for Dy, 5.51 for Ta and −2.43 for O. A line's dipole needn't follow from the mean Born charges, since their principal values run from 4.54 to 6.64 for Ta and from −3.99 to −1.33 for O."]}, "run_times": {"this_property": ["Our DFT code, r²SCAN DFPT Γ-point phonons, permittivity and Born charges with their ground state (12 atoms, 75 k-points, 144-point k-mesh for the field's response in a reduced basis, 672-point k-mesh for the sum of the electric susceptibility): 3.4 min on 16 vCPUs (AMD EPYC)."]}}